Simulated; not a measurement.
{"formula": "LaCu2In", "space_group": "Fm-3m", "property": "surface energy and work function", "of": {"face": "(1 1 1)", "terminations": ["half a plane of Cu, with In at 0.99 Å beneath it as cut", "half a plane of Cu, with La at 0.99 Å beneath it as cut"]}, "method": {"name": "r²SCAN on a slab", "program": "dft"}, "notes": ["The cut leaves half of one plane on each side, and a face that ends in a whole plane can have very different values.", "The cut breaks 14.8 Cu–Cu (3.43 Å), 14.8 Cu–In (2.97 Å), 14.8 La–Cu (2.97 Å) and 14.8 La–In (3.43 Å) bonds per nm², for the two new faces together.", "The slab's two sides differ, so its energy and stress are their means, and any pair of numbers is in the order of the terminations.", "The slab is bare and stoichiometric. A learned potential (PET-OMat) chose its cut and starting positions, from which r²SCAN relaxed it, with its middle held.", "The remaining notes are on the crystal's structure and ground state.", "A real form can lie above another if it is made at high pressure or temperature. DFT can also misrank two forms, as r²SCAN puts rutile above anatase, and hcp Co above bcc."], "caution": "Some of these results are doubtful; see the notes after them.", "structure": {"cell": {"a": 6.852}, "sites": [["La", "4a", 0, 0, 0], ["Cu", "8c", 0.25, 0.25, 0.25], ["In", "4b", 0.5, 0.5, 0.5]], "relaxed_in": "r²SCAN", "starting_structure": "a measured one from the Crystallography Open Database", "slab": {"atoms": 32, "thickness_A": 15.8, "surface_cell": {"a": 4.84, "b": 8.39, "gamma": 90.0}}}, "values": {"mean_surface_energy_J_per_m2": null, "work_function_eV": null}, "ground_state": {"method": "r²SCAN", "program": "dft", "energy_above_hull_meV_per_atom": 68, "magnetic_order": "none"}, "notes_on_the_results": {"notes": ["More than 3.5 Å below the face, neighbouring atoms move 0.5 Å against each other as the slab relaxes, so it may no longer be a piece of this crystal. So its figures are unreliable, and none is given as a value.", "The remaining notes are on the crystal's structure and ground state.", "Another structure of this formula, one from Alexandria in space group Pmma, lies 32 meV per atom below the crystal."], "on_the_method": {"known_error": "None applies, since it gives no value."}}, "run_times": {"this_property": ["The learned potential PET-OMat, first guess at the structure, which DFT may not use (4 atoms): 11 s on 4 vCPUs (Intel Xeon).", "The learned potential PET-OMat, screening and relaxations of candidate slabs, 3 runs (at most 112 atoms): from 40 s (1 face) to 2.5 min (8 faces) on 16 vCPUs, summing to 4.4 min.", "r²SCAN relaxation in a fixed cell, 2 runs (cell with vacuum): 67 s (16 atoms, 64 k-points, 5 steps) and 2.0 min (24 atoms, 48 k-points, 6 steps) on 4 vCPUs (Intel Xeon 6975P-C).", "r²SCAN relaxation in a fixed cell, 3 runs (cell with vacuum): from 2.1 min (32 atoms, 40 k-points, 5 steps) to 3.9 min (40 atoms, 32 k-points, 7 steps) on 16 vCPUs (AMD EPYC), summing to 8.2 min.", "r²SCAN single point, 4 runs: from 21 s (4 atoms, 2,448 k-points) to 2.8 min (24 atoms, 96 k-points, cell with vacuum) on 4 vCPUs (Intel Xeon), summing to 4.8 min.", "r²SCAN single point, 6 runs: from 14 s (16 atoms, 144 k-points, cell with vacuum) to 3.2 min (40 atoms, 72 k-points, cell with vacuum) on 16 vCPUs (AMD EPYC), summing to 9.1 min.", "Together these used 6.3 vCPU-hours.", "These runs were for 5 cuts of its faces together."]}}